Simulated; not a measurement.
{"formula": "ZrCrB", "space_group": "P4/nmm", "property": "relaxed structure and formation energy", "method": {"name": "r²SCAN", "program": "dft", "known_error": "On magnetic metals in our tests, it missed measured formation enthalpies by 0.08 eV per atom and volumes by 2% on average. Its competing phases and elements may have used any of our builds. Put on one zero, their energies agreed within 0.13 meV per atom in nine of ten, but about one magnetic run in fifty ended in another state."}, "notes": ["A learned potential took the relaxation's first steps, and DFT finished it. No distortion of lower symmetry was looked for, except any that an order of spins or orbitals brings, so the crystal may be unstable against one.", "The hull is built from a list of measured and predicted phases of these elements, in the same method. Most of those were relaxed by a learned potential and then loosely by DFT, which in a few left the potential's cell as it was.", "In our tests the cohesive energies of 22 transition metals missed by 0.4 eV per atom on average, and a compound carries its elements' errors in proportion.", "The states at the Fermi level are averaged over about 0.1 eV.", "Our list of phases has no other structure of this formula, so none was compared.", "r²SCAN puts the magnetic metals Cr, Fe and Co too low in energy beside many of their compounds, so one that has been made can seem unstable, most of all where that element is among its competing phases. In our tests, the formation energies of CoSb, Co₂P, Zr₂Co, HfCo₂, FeGe, FeSi and Cr₃Si lay about 0.1 to 0.2 eV per atom above measured ones, but those of Pt's alloys with Cr or Fe (CrPt₃, FePt, FePt₃ and Fe₃Pt) lay about as far below."], "caution": "Some of these results are doubtful; see the notes after them.", "values": {"formation_energy_eV_per_atom": -0.396, "energy_above_hull_meV_per_atom": 136, "cohesive_energy_eV_per_atom": 5.52, "band_gap_eV": 0.0, "states_at_fermi_level_per_eV_per_atom": 0.58, "unenhanced_sommerfeld_coefficient_mJ_per_K2_per_mol_of_atoms": 1.36, "density_g_per_cm3": 6.64, "volume_Å3_per_atom": 12.85, "magnetic_order": "antiferromagnetic", "kind_of_order_is_decided_in_this_method": false, "net_moment_μB_per_formula_unit": 0.0, "dimensions_of_bonding": 3, "is_polar": false, "nearest_neighbours_Å": {"Cr–B": 2.26, "Zr–B": 2.54}, "neighbours": {"Zr": "5 B (4 at 2.54 and 1 at 2.89 Å), 4 Cr at 2.92 Å and 8 Zr (4 at 3.12 and 4 at 3.37 Å)", "Cr": "4 B at 2.26 Å, 4 Cr at 2.38 Å and 4 Zr at 2.92 Å [CrB₄ tetrahedron, angles 97 to 116°]", "B": "4 Cr at 2.26 Å and 5 Zr (4 at 2.54 and 1 at 2.89 Å)"}, "lowest_mixture_of_other_formulas": [{"formula": "ZrB2", "space_group": "P6/mmm", "share_of_atoms": 0.5, "formation_energy_eV_per_atom": -1.063, "structure_is_from": "the Materials Project"}, {"formula": "Cr", "share_of_atoms": 0.333}, {"formula": "Zr", "share_of_atoms": 0.167}], "energy_above_that_mixture_meV_per_atom": 136}, "structure": {"origin_choice": 2, "cell": {"a": 3.372, "c": 6.779}, "sites": [["Zr", "2c", 0.25, 0.25, 0.3521], ["Cr", "2a", 0.75, 0.25, 0], ["B", "2c", 0.25, 0.25, 0.7784]], "relaxed_in": "r²SCAN", "before_relaxation": {"source": "a calculated one from the Alexandria database", "space_group": "P4/nmm", "origin_choice": 2, "cell": {"a": 3.389, "c": 6.774}, "sites": [["Zr", "2c", 0.25, 0.25, 0.3521], ["Cr", "2a", 0.75, 0.25, 0], ["B", "2c", 0.25, 0.25, 0.777]]}}, "notes_on_the_results": {"notes": ["The formation energy is relative to ω-Zr (lower in r²SCAN than its usual form), antiferromagnetic bcc Cr and α-rhombohedral B.", "The magnetic order is undecided, since the lowest states are too close to rank with confidence. DFT often gives a metal weak moments that the real one lacks, so this one's may not be real."]}, "run_times": {"relaxation_and_ground_state": ["The learned potential PET-OMat, first guess at the structure, which DFT may not use (6 atoms): 9 s on 4 vCPUs (AMD EPYC).", "r²SCAN single point, 15 runs: from 8 s (6 atoms, 512 k-points, light settings) to 64 s (6 atoms, 1,152 k-points, spin-polarised) on 4 vCPUs (Intel Xeon), summing to 6.0 min.", "r²SCAN single point, 5 runs (spin-polarised, light settings): from 7 s to 21 s (both of those: 12 atoms, 256 k-points) on 16 vCPUs, summing to 64 s.", "r²SCAN relaxation (6 atoms, 486 k-points, 6 steps): 11 s on 4 vCPUs (Intel Xeon).", "r²SCAN relaxation, 6 runs (spin-polarised): from 12 s (6 atoms, 432 k-points, 9 steps) to 81 s (12 atoms, 240 k-points, 7 steps) on 16 vCPUs, summing to 3.2 min.", "r²SCAN single point with band energies (6 atoms, 1,152 k-points, bands at 270 k-points, spin-polarised): 13 s on 16 vCPUs (AMD EPYC).", "Together these used 97 vCPU-minutes."]}}